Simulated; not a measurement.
{"formula": "Zr3MnN", "space_group": "Cmcm", "property": "Bader charges", "method": {"name": "r²SCAN, with Bader's analysis of the density", "program": "our DFT code", "known_error": "In our tests on over 100 crystals, our DFT code's and VASP's mean charges of an element differed by 0.01 e in the median, and by about 0.3 e at most, in perchlorates, where our DFT code's match a calculation with all the electrons."}, "notes": ["Sites are numbered by element in the order of the structure's list, and are given only where an element's atoms differ by 0.05 e or more.", "A Bader charge is not an oxidation state: in a salt it's usually smaller, and in an alloy it also counts how the atoms share the space.", "Our own script averages the atoms' charges, and gives any maximum of the density on a bond between two like atoms of a non-metal or metalloid to those atoms.", "Electrons between the atoms, as in an electride, count as an atom's unless the density has a maximum there.", "The remaining notes are on the crystal's structure and ground state.", "r²SCAN can give a metal moments that are too large, or that the real one lacks, and can choose the wrong order."], "values": {"mean_charges_e": {"Zr": 1.16, "Mn": -1.52, "N": -1.95}, "charges_of_unlike_sites_e": {"Zr1": 1.01, "Zr2": 1.23}, "mean_basin_volumes_Å3": {"Zr": 16.6, "Mn": 24.1, "N": 12.4}}, "structure": {"cell": {"a": 3.296, "b": 11.748, "c": 8.932}, "sites": [["Zr", "4c", 0, 0.0472, 0.25], ["Zr", "8f", 0, 0.3721, 0.0485], ["Mn", "4c", 0, 0.7442, 0.25], ["N", "4a", 0, 0, 0]], "relaxed_in": "r²SCAN", "starting_structure": "a calculated one from the Alexandria database"}, "ground_state": {"method": "r²SCAN", "program": "our DFT code", "energy_above_hull_meV_per_atom": 30, "magnetic_order": "antiferromagnetic"}, "run_times": {"this_property": ["Our DFT code, r²SCAN single point with Bader charges (10 atoms, 640 k-points, spin-polarised): 44 s on 16 vCPUs (AMD EPYC)."]}}